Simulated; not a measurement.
{"formula": "LaCu3Co4O12", "space_group": "Im-3", "property": "dielectric response", "method": {"name": "r²SCAN+U (U = 2.3 eV on Co) perturbation theory, at 0 K", "program": "dft", "known_error": "In our tests against measurements, in r²SCAN without a U, electronic permittivities over 5, in transition metals' compounds, were typically 16% too high (12 crystals), and static ones under 20 in those compounds were 13% off (10, mostly measured at room temperature)."}, "notes": ["In our tests on crystals that have gaps under 1.5 eV and no Pb or Bi, the electronic permittivity was up to 40% off.", "Our six compounds of Cu had electronic permittivities 15 to 38% too high.", "The indices and the reflectance, at normal incidence, hold well below the gap and above the vibrations, and the polarisability is by Clausius and Mossotti's relation.", "Tensors have x along a and y in the plane of a and b, and a Born tensor is that of the atom at its site's listed position, with a row for each direction of the field.", "The listed frequencies are harmonic, at Γ and transverse, with each degenerate set given once. Stability away from Γ wasn't calculated.", "The remaining notes are on the crystal's structure and ground state.", "r²SCAN binds monovalent Cu in oxides too weakly against divalent Cu and the metal, by about 0.1 eV for each Cu atom in our test against measurement. So it makes Cu₂O unstable against CuO and Cu, though the real one is stable.", "In a compound of low-spin Fe, Co or Ni without moments, the gap in r²SCAN+U can be too wide as well as too narrow."], "caution": "Some of these results are doubtful; see the notes after them.", "structure": {"cell": {"a": 7.153}, "sites": [["La", "2a", 0, 0, 0], ["Cu", "6b", 0, 0.5, 0.5], ["Co", "8c", 0.25, 0.25, 0.25], ["O", "24g", 0, 0.1766, 0.3113]], "relaxed_in": "r²SCAN+U (U = 2.3 eV on Co)", "starting_structure": "a calculated one from the Alexandria database"}, "values": {"static_permittivity": 13.7, "electronic_permittivity": 9.54, "ionic_permittivity": 4.16, "refractive_index": 3.09, "principal_refractive_indices": [3.088, 3.088, 3.088], "birefringence": 0.0, "reflectance_below_the_gap": 0.261, "electronic_polarisability_Å3_per_formula_unit": 32.3, "static_permittivity_tensor": [[13.7, 0, 0], [0, 13.7, 0], [0, 0, 13.7]], "electronic_permittivity_tensor": [[9.54, 0, 0], [0, 9.54, 0], [0, 0, 9.54]], "born_charges_e": [{"site": "La", "mean": 4.52}, {"site": "Cu", "mean": 2.07, "tensor": [[3.13, 0, 0], [0, 0.89, 0], [0, 0, 2.21]]}, {"site": "Co", "mean": 2.06, "tensor": [[2.06, 0.52, 0.45], [0.45, 2.06, 0.52], [0.52, 0.45, 2.06]]}, {"site": "O", "mean": -1.58, "tensor": [[-2.43, 0, 0], [0, -0.94, -0.03], [0, 0.01, -1.37]]}], "infrared_active_frequencies_cm-1": [160, 184, 220, 290, 338, 352, 376, 411, 600, 670, 677], "permittivity_that_each_adds": [1.05, 0.07, 0.01, 0.0, 0.56, 0.06, 0.26, 0.81, 1.15, 0.07, 0.12], "other_optical_frequencies_cm-1": [249, 257, 263, 373, 474, 551, 576, 579, 585, 591, 632, 632], "highest_polar_longitudinal_frequency_cm-1": 688}, "ground_state": {"method": "r²SCAN+U", "program": "dft", "energy_above_hull_meV_per_atom": 15, "magnetic_order": "none"}, "notes_on_the_results": {"notes": ["The k-mesh may be coarse for the vibrations. It wasn't refined further, since a small error in their forces would change the static permittivity by under 4%.", "The least direct gap is only 0.88 eV in r²SCAN+U, whose gaps are usually too narrow, so the electronic permittivity and the figures that grow with it may be too large. In our tests r²SCAN's ε∞ was 7% above measurement in GaAs, but 29% in Cu₂O, whose band edge has d states.", "Of the 4.16 that the ions add to the mean permittivity, 1.15 comes from the vibration at 600 cm⁻¹ (kinetic energy 84% O and 13% Co), 1.05 from that at 160 cm⁻¹ (62% La and 25% Cu) and 0.81 from that at 411 cm⁻¹ (39% O, 32% Co and 29% Cu). The polar vibrations' mean frequency, weighted by what each adds and taken over inverse squares, is 266 cm⁻¹.", "The lowest optical vibration's kinetic energy is 62% La and 25% Cu, and the highest one's 86% O and 10% Cu.", "The structure's symmetry forbids piezoelectricity.", "The remaining notes are on the crystal's structure and ground state.", "One compound that might be among its lowest competing phases, Cu₅Co₁₉O₃₂ (structure by analogy, space group R3m, with 56 atoms in its primitive cell), went uncalculated, so the energy above the hull may be too low."]}, "run_times": {"this_property": ["r²SCAN+U DFPT Γ-point phonons, permittivity and Born charges with their ground state (20 atoms, 108 k-points, further k-points of its own for the field's response): 2.0 min on 16 vCPUs (AMD EPYC)."]}}